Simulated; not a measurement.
{"formula": "La6PdAl2", "space_group": "P-62m", "property": "magnetic ground state among collinear orders", "method": {"name": "r²SCAN", "program": "dft", "known_error": "On metals with no moment on V to Ni or in an f shell in our tests, it told rightly whether a magnet has a net moment or is an antiferromagnet in 4 of 7, gave moments to 7 of 18 that have no magnetic order, and made weak magnets' moments several times too large. Its competing phases and elements may have used any of our builds. Put on one zero, their energies agreed within 0.13 meV per atom in nine of ten, but about one magnetic run in fifty ended in another state."}, "notes": ["The moments are spins alone, and a site's is that within a sphere whose radius is about 0.4 of its atom's shortest bond.", "A label such as La1 counts that element's sites, in the structure's order."], "caution": "Some of these results are doubtful; see the notes after them.", "structure": {"cell": {"a": 8.984, "c": 3.928}, "sites": [["La", "3f", 0.4062, 0, 0], ["La", "3g", 0.7473, 0, 0.5], ["Pd", "1a", 0, 0, 0], ["Al", "2d", "1/3", "2/3", 0.5]], "relaxed_in": "r²SCAN", "starting_structure": "a calculated one from the Alexandria database"}, "values": {"magnetic_order": "antiferromagnetic", "kind_of_order_is_decided_in_this_method": false, "net_moment_μB_per_formula_unit": 0.0, "site_moments_μB": {"La1": [0.09, -0.09], "La2": [0.1, -0.1, 0.0]}, "list_of_orders": [{"order": "the ground state's order", "energy_meV_per_magnetic_atom": -8.2}, {"order": "weak moments", "energy_meV_per_magnetic_atom": -5.4}, {"order": "no moments", "energy_meV_per_magnetic_atom": 0}]}, "ground_state": {"method": "r²SCAN", "program": "dft", "energy_above_hull_meV_per_atom": 57}, "notes_on_the_results": {"notes": ["By their coarse meshes of k-points, the list's energies can be several meV off.", "The magnetic order is undecided, since the lowest states are too close to rank with confidence. One of them has a net moment of 0.4 μB per formula unit, and the values are for another. Spins are opposed in all of the La1–La2 pairs at 3.64 Å and in none at 3.75 Å. The spins form (110) layers 1.2 to 3.3 Å apart, two up and two down. Only some starts reach its moments, and DFT often gives such a metal moments that the real one lacks, so this one's may not be real.", "This is the lowest state found from eight collinear starts. The list's distances and energies, per magnetic atom, are from rougher runs with fewer k-points, on the structure relaxed from parallel spins. With the two compared states relaxed and with the full k-points, this state lies 3.0 meV per magnetic atom below the state with weak moments. The atoms that count as magnetic here are 2/3 of the La.", "In its magnetic order, a distortion shifts atoms by up to 0.02 Å, which is averaged out in the structure that is given."]}}